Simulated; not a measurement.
{"formula": "Pt2InBi", "space_group": "P-6m2", "property": "orbital make-up of the electronic states", "method": {"name": "r²SCAN, with Löwdin's projections of the states", "program": "our DFT code", "known_error": "In our tests on 61 crystals, our DFT code and VASP agreed within 0.05 eV on a centre and 1 point on a share nine times in ten, but another choice of orbitals often changes a share by 10 to 60% of itself, and typically moves a centre by 0.1 eV, or by 0.3 for an early metal's d and 0.7 for a metal's p."}, "notes": ["Our DFT code projects the states on free atoms' orbitals, made orthogonal by Löwdin's method, and our own script averages over energy, so counts and shares are approximate.", "A shell's centre is the mean energy of the middle 80% of its filled states, over all its element's atoms, and its marks are the means around their 10% and 90% points. Its count includes its share of the bonds, so a formally empty shell has one too.", "Energies are from the Fermi level, and states are counted down to −12 eV, or −17 for In 5s, In 5p, Bi 6s and Bi 6p. A shell may have gaps between its marks, so its centre is a mean and needn't be a level. Weight in a distant band can pull a mark far out, and the centre too.", "Densities of states are of both spins, and are converged to about 5%, except beside narrow peaks and in dips. Those at the Fermi level are averaged over about 0.1 eV, so beside a steep edge they take in its tail.", "The rest of the states lies in shells that aren't named, such as most elements' outer s, or in no orbital, as between the atoms. Most metals' empty p shells aren't projected on, so their neighbours' counts and shares take in part of that weight.", "These states are calculated without spin–orbit coupling, which would split Bi 6p, In 5p and Pt 5d."], "structure": {"cell": {"a": 4.247, "c": 5.517}, "sites": [["Pt", "2g", 0, 0, 0.2444], ["In", "1c", "1/3", "2/3", 0], ["Bi", "1f", "2/3", "1/3", 0.5]], "relaxed_in": "r²SCAN", "starting_structure": "a calculated one, made by putting other elements into a structure from the Materials Project or the Crystallography Open Database and relaxing it with the learned potential PET-OMat"}, "values": {"filled_shells": {"Pt 5d": {"electrons_per_atom": 9.0, "centre_eV": -3.33, "lower_mark_eV": -5.2, "upper_mark_eV": -1.7}, "In 5s": {"electrons_per_atom": 1.3, "centre_eV": -5.84, "lower_mark_eV": -7.6, "upper_mark_eV": -1.7}, "In 5p": {"electrons_per_atom": 1.9, "centre_eV": -3.54, "lower_mark_eV": null, "upper_mark_eV": -0.6}, "Bi 6s": {"electrons_per_atom": 1.8, "centre_eV": -11.04, "lower_mark_eV": -12.4, "upper_mark_eV": -3.2}, "Bi 6p": {"electrons_per_atom": 3.0, "centre_eV": -3.81, "lower_mark_eV": -6.6, "upper_mark_eV": -0.6}}, "states_at_the_fermi_level_per_eV_per_atom": 0.4, "mean_states_per_eV_per_atom_in_ranges_from_the_fermi_level": {"−1.5 to 0 eV": 0.42, "−0.3 to 0 eV": 0.44, "0 to 0.3 eV": 0.36, "0 to 1.5 eV": 0.35}, "shares_at_the_fermi_level_percent": {"Pt 5d": 33, "Bi 6p": 31, "In 5p": 18, "In 5s": 4, "Bi 6s": 4, "the rest": 9}, "states_at_the_fermi_level_per_eV_per_atom_of_its_element": {"Pt 5d": 0.26, "In 5s": 0.068, "In 5p": 0.3, "Bi 6s": 0.065, "Bi 6p": 0.5}}, "ground_state": {"method": "r²SCAN", "program": "our DFT code", "energy_above_hull_meV_per_atom": 10, "magnetic_order": "none"}, "notes_on_the_results": {"notes": ["Part of In 5p lies far down, among the s bands, which pull its lower mark down to −8.4 eV, so that isn't given as a value.", "Within 1.5 eV of the Fermi level the density of states, per eV and atom and averaged over about 0.1 eV, is highest (0.47) at −1.20 eV. Within 1.5 eV of the Fermi level it is lowest (0.31) at +0.55 eV."]}, "run_times": {"this_property": ["Our DFT code, r²SCAN single point with density of states (4 atoms, 700 k-points, 3,888-point k-mesh for the density of states): 33 s on 4 vCPUs (AMD EPYC)."]}}